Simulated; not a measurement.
{"film": "amorphous Ga–Zn oxide (Ga:Zn = 2:1)", "defect": "an oxygen vacancy", "method": "Plane-wave PAW DFT in VASP 6.6.1, with the potentials In_d, Ga_d_GW, Zn, O and H, at 450 eV, in a periodic amorphous cell of about 72 metal atoms, made self-consistent at the one k-point (¼, ¼, ¼). Each run begins with a rough one in PBEsol, which in a charged cell gives a BRMIX warning, as it starts from neutral atoms. Every run is a single point at a structure that r²SCAN relaxed in our DFT code, in a cell that a learned potential had quenched. A defect's structure is a minimum from a search about one site. It needn't be the lowest there, nor its charge the stable one. The cell has one defect for about 100 O, and a uniform background cancels any charge. Its O are matched to the perfect film's by the least movement, which also names any vacant site, and a distance from the defect is from the nearest of that site and its H. r²SCAN and LAK are meta-GGAs, and HSE06 is a screened hybrid. A quadrupole coupling, as NMR sees it, is C_Q = eQV_zz/h, where V_zz is the largest principal value in size of the electric field gradient at the nucleus, with the atoms at rest and no spin. η is that tensor's asymmetry, from 0 to 1, and near 1 the sign of C_Q means little. Q is 2.85783 for ²H, −25.58 for ¹⁷O, 772 for ¹¹⁵In, 107 for ⁷¹Ga and 122 for ⁶⁷Zn, in mb (Pyykkö, Mol. Phys. 116, 1328, 2018), the last good to 8%. The cores are frozen, so their polarisation is left out. The atoms described are any H, any hydroxyl's O, the nearest metal to any H on metal and, where electrons are trapped, the nearby metal or pair of metals whose spheres gain most s electrons in r²SCAN. Beside an H, those must also match the metals that hold the electrons in our DFT code. If that leaves no O or no metal, the most changed one is added, which is that within 4 Å whose 1s level the defect moves most, up or down. In, Ga and Zn count as bonded to O within 2.65, 2.35 and 2.5 Å, and to H within 2.45, 2.2 and 2.25, and H to O within 1.3.", "film's_making": "The film is modelled by 8 cubic, periodic and stoichiometric cells of 168 atoms, with no surface and no hydrogen of their own. A learned potential cooled each from a melt, at 10 K/ps from 1,900 to 700 K, at no pressure. r²SCAN relaxed the cells to zero pressure, though a cube keeps a shear stress of about 1 GPa, and aged them: it put a vacancy (neutral, and +2) or a proton at each O, or a hydride beside each metal atom, relaxed, undid that and relaxed again, and kept any form that was over 0.04 eV lower with no O–O or metal–metal bond. A wider search can still find lower ones. A sputtered or ALD film isn't made so, and its structure may differ.", "known_errors": "Against PySCF's r²SCAN with all electrons in 11 small molecules, the gradients at In, Ga and Zn were on average 10 to 12% too small with the usual potentials, and 2 to 4% with semicore ones, which free the next s and p shells. With either they were about 4% too small at O, and 3% too large at H. In four cells of amorphous InGaZnO₄, semicore potentials raised In's by 10%, Ga's by 9% and Zn's by 4%. No value here is corrected for that. In five defects' cells with the usual potentials, a cutoff of 600 eV or four k-points moved an element's in r²SCAN by under 1% on average. No larger cell was tried, and no second code has repeated a film.", "lab_check": "Against seven measured couplings of Zn, Ga and O in crystalline oxides and hydroxides, r²SCAN's median miss was 20%, which misses our bar of 15%, LAK's 20% and HSE06's 18%. r²SCAN's were 20 to 26% too small at three Ga, 43% at the one Zn, and up to 17% too large at three O. With semicore potentials, which we tried afterwards, its median miss was 18%. We found none at In or H, or in a film.", "series": "Quadrupole couplings: oxygen vacancies in amorphous Ga–Zn oxide (Ga:Zn = 2:1)", "cell": {"name": "cell 6, site 94", "atoms_with_no_defect": "Ga48 Zn24 O96", "side_Å": 12.84, "film's_density_g/cm³": 5.08}, "charge": "+2", "metals_about_the_vacant_site_in_the_perfect_film": "Ga2Zn", "atoms_within_4_Å_of_the_defect_or_described_below,_by_their_numbers_in_this_cell,_xyz_in_Å": "the vacant site: 0.00 0.00 0.00; O 103: -1.02 -1.85 -0.76; Ga 26: -1.22 -0.36 -1.96; O 96: 0.23 0.70 -2.29; Ga 46: 0.05 -2.43 0.67; Ga 23: -0.72 0.23 2.52; O 154: -0.75 -1.56 2.11; O 117: 1.12 0.59 2.44; O 95: -1.61 1.59 1.68; O 100: 1.04 2.74 0.18; O 109: -2.82 0.18 -1.17; O 145: 1.86 -2.43 0.32; Zn 61: 1.06 2.35 -1.73; O 142: 2.67 -0.30 -1.60; Ga 20: 1.35 -0.72 -3.02; Zn 69: -3.09 1.41 0.33; Ga 30: 1.73 2.29 1.86; O 128: -0.22 -1.69 -3.33; Ga 21: 3.01 -2.04 -1.10", "nuclei": [{"nucleus": "¹⁷O of atom 100", "is": "the most changed O within 4 Å", "neighbours_(and_how_many_O_each_metal_has)": "Ga at 1.86 Å (4 O), Ga at 1.88 Å (4 O), Zn at 1.95 Å (4 O)", "from_the_defect_Å": 2.94, "in_the_perfect_film": "Ga at 1.88 Å (4 O), Ga at 1.93 Å (5 O), Zn at 1.94 Å (4 O)", "moved_from_there_Å": 0.07, "in_the_perfect_film_in_r²SCAN": {"C_Q_MHz": 6.23, "η": 0.35}, "C_Q_MHz": {"r²SCAN": 5.47, "LAK": 5.14, "HSE06": 5.65}, "η": {"r²SCAN": 0.38, "LAK": 0.38, "HSE06": 0.39}}, {"nucleus": "⁷¹Ga of atom 23", "is": "the most changed metal within 4 Å", "neighbours": "O at 1.83, 1.84, 1.88 and 1.92 Å; nearest metal Ga at 3.09 Å", "from_the_defect_Å": 2.63, "in_the_perfect_film": "O at 1.81, 1.83, 1.87 and 1.87 Å; nearest metal Ga at 2.98 Å", "moved_from_there_Å": 0.84, "in_the_perfect_film_in_r²SCAN": {"C_Q_MHz": -13.1, "η": 0.59}, "C_Q_MHz": {"r²SCAN": -18.6, "LAK": -18.7, "HSE06": -19.5}, "η": {"r²SCAN": 0.26, "LAK": 0.26, "HSE06": 0.27}}], "other_atoms_within_4_Å": {"columns": "the atom (and its neighbours), its distance from the defect in Å, C_Q in MHz in the perfect film in r²SCAN, the same here in r²SCAN, LAK and HSE06, and η here in r²SCAN", "rows": ["O 103 (Ga3) 2.25 4.73 6.71 6.33 6.89 0.16", "Ga 26 (5 O, was 4 O) 2.34 -21.1 -24.3 -24.4 -25.4 0.83", "O 96 (Ga2Zn) 2.40 4.40 5.33 4.94 5.50 0.58", "Ga 46 (4 O) 2.52 12.7 -11.3 -11.3 -11.7 0.80", "O 154 (Ga2Zn) 2.73 5.28 5.99 5.56 6.18 0.55", "O 117 (Ga3) 2.75 6.27 5.86 5.44 6.08 0.33", "O 95 (Ga2Zn) 2.82 6.19 6.33 5.92 6.51 0.34", "O 109 (Ga2Zn) 3.05 5.91 6.37 6.03 6.52 0.13", "O 145 (Ga2Zn) 3.08 -5.25 -6.03 -5.68 -6.26 0.70", "Zn 61 (4 O) 3.10 20.8 20.6 21.0 20.9 0.63", "O 142 (Ga3, was Ga2Zn) 3.12 5.31 3.90 3.58 4.04 0.83", "Ga 20 (5 O, was 4 O) 3.39 29.9 -20.6 -20.8 -21.4 0.32", "Zn 69 (4 O) 3.41 -5.8 10.3 10.5 10.5 0.89", "Ga 30 (4 O, was 5 O) 3.42 -14.7 13.9 13.9 14.2 0.75", "O 128 (Ga3, was Ga2Zn) 3.74 5.51 -4.90 -4.70 -5.05 0.62", "Ga 21 (4 O) 3.80 9.3 -15.9 -15.9 -16.7 0.87"]}, "run_times": ["r²SCAN ground state, with core levels and field gradients, in VASP, 2 runs (167 to 168 atoms): 411 to 727 s each on 16 vCPUs (Intel Xeon).", "LAK ground state, with core levels and field gradients, in VASP (167 atoms): 559 s on 16 vCPUs (Intel Xeon).", "HSE06 ground state, with core levels and field gradients, in VASP (167 atoms): 3,063 s on 16 vCPUs (Intel Xeon)."]}